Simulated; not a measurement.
{"formula": "Mn2FeNi", "space_group": "P4mm", "property": "altermagnetism and spin splitting", "method": {"name": "r²SCAN", "program": "dft", "known_error": "Its classing of a given order agreed with a second analysis for all 137 antiferromagnets in our tests, so it is as sure as the calculated order and structure."}, "notes": ["The remaining notes are on the crystal's structure and ground state.", "r²SCAN puts the magnetic metals Cr, Fe and Co too low in energy beside many of their compounds, so one that has been made can seem unstable, most of all where that element is among its competing phases.", "r²SCAN can give a metal moments that are too large, or that the real one lacks, and can choose the wrong order.", "r²SCAN's large moments on Mn made several metals' volumes over 5% too large in our tests."], "caution": "The crystal's structure or ground state is in some doubt; see the notes after the results.", "values": {"is_altermagnet": false, "largest_spin_moment_within_a_sphere_μB": 3.7}, "structure": {"cell": {"a": 2.734, "c": 6.821}, "sites": [["Mn", "1a", 0, 0, 0], ["Mn", "1b", 0.5, 0.5, 0.2782], ["Fe", "1a", 0, 0, 0.5324], ["Ni", "1b", 0.5, 0.5, 0.7553]], "relaxed_in": "r²SCAN", "starting_structure": "a calculated one from the Alexandria database"}, "ground_state": {"method": "r²SCAN", "program": "dft", "energy_above_hull_meV_per_atom": 58, "magnetic_order": "antiferromagnetic"}, "notes_on_the_results": {"notes": ["In the calculated order, spins are parallel out to 2.60 Å, and opposed in all of the Mn1–Mn2 pairs at 2.71 Å and in none of the Fe–Fe pairs at 2.73 Å. An element's sites are numbered as they come in the structure. The real crystal's pattern can be another.", "It isn't an altermagnet, since a translation takes one spin's atoms to the other's, which makes the two spins' bands the same at every k-point. None of the orders that were searched is one.", "The remaining notes are on the crystal's structure and ground state.", "The crystal's relaxation moved far from the starting structure.", "The crystal's relaxation began in space group Pmm2 with 4 atoms in the primitive cell, and ended within 0.03 Å of the higher symmetry of space group P4mm."]}}